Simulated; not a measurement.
{"formula": "LuFeC2", "space_group": "Amm2", "property": "orbital make-up of the electronic states", "method": {"name": "r²SCAN, with Löwdin's projections of the states", "program": "our DFT code", "known_error": "In our tests on 61 crystals, our DFT code and VASP agreed within 0.05 eV on a centre and 1 point on a share nine times in ten, but another choice of orbitals often changes a share by 10 to 60% of itself, and typically moves a centre by 0.1 eV, or by 0.3 for an early metal's d and 0.7 for a metal's p."}, "notes": ["Our DFT code projects the states on free atoms' orbitals, made orthogonal by Löwdin's method, and our own script averages over energy, so counts and shares are approximate.", "A shell's centre is the mean energy of the middle 80% of its filled states, over all its element's atoms, and its marks are the means around their 10% and 90% points. Its count includes its share of the bonds, so a formally empty shell has one too.", "Energies are from the Fermi level, and states are counted down to −12 eV, or −17 for Lu 5d and C 2p. A shell may have gaps between its marks, so its centre is a mean and needn't be a level. Weight in a distant band can pull a mark far out, and the centre too.", "Densities of states are of both spins, and are converged to about 5%, except beside narrow peaks and in dips. Those at the Fermi level are averaged over about 0.1 eV, so beside a steep edge they take in its tail.", "The rest of the states lies in shells that aren't named, such as most elements' outer s, or in no orbital, as between the atoms. Most metals' empty p shells aren't projected on, so their neighbours' counts and shares take in part of that weight.", "The d shell of Lu is wide enough to take in part of the neighbours' states, so its weight in the filled states and at the Fermi level can be too high.", "r²SCAN puts Lu's filled 4f levels too high, so their centre is too shallow.", "These states are calculated without spin–orbit coupling, which would split Lu 4f.", "The remaining notes are on the crystal's structure and ground state.", "r²SCAN puts the magnetic metals Cr, Fe and Co too low in energy beside many of their compounds, so one that has been made can seem unstable, most of all where that element is among its competing phases.", "r²SCAN can give a metal moments that are too large, or that the real one lacks, and can choose the wrong order."], "caution": "The crystal's structure or ground state is in some doubt; see the notes after the results.", "values": {"filled_shells": {"Lu 5d": {"electrons_per_atom": 2.1, "centre_eV": -4.33, "lower_mark_eV": -11.7, "upper_mark_eV": -0.9}, "Lu 4f": {"electrons_per_atom": 14.0, "centre_eV": -4.88, "lower_mark_eV": -5.0, "upper_mark_eV": -4.7}, "Fe 3d": {"electrons_per_atom": 6.7, "centre_eV": -2.73, "lower_mark_eV": -6.0, "upper_mark_eV": -0.7}, "C 2p": {"electrons_per_atom": 3.3, "centre_eV": -5.47, "lower_mark_eV": -10.3, "upper_mark_eV": -2.0}}, "states_at_the_fermi_level_per_eV_per_atom": 0.41, "mean_states_per_eV_per_atom_in_ranges_from_the_fermi_level": {"−1.5 to 0 eV": 0.4, "−0.3 to 0 eV": 0.38, "0 to 0.3 eV": 0.53, "0 to 1.5 eV": 0.43}, "shares_at_the_fermi_level_percent": {"Fe 3d": 67, "Lu 5d": 14, "C 2p": 14, "the rest": 5}, "states_at_the_fermi_level_per_eV_per_atom_of_its_element": {"Lu 5d": 0.24, "Lu 4f": 0.003, "Fe 3d": 1.11, "C 2p": 0.11}}, "structure": {"cell": {"a": 3.462, "b": 4.506, "c": 5.921}, "sites": [["Lu", "2a", 0, 0, 0], ["Fe", "2b", 0.5, 0, 0.3989], ["C", "4e", 0.5, 0.1562, 0.7081]], "relaxed_in": "r²SCAN", "starting_structure": "a calculated one from the Materials Project"}, "ground_state": {"method": "r²SCAN", "program": "our DFT code", "energy_above_hull_meV_per_atom": 48, "magnetic_order": "ferromagnetic", "kind_of_order_is_decided_in_this_method": false}, "notes_on_the_results": {"notes": ["Within 1.5 eV of the Fermi level the density of states, per eV and atom and averaged over about 0.1 eV, is highest (0.63) at −1.15 eV. Within 1.5 eV of the Fermi level it is lowest (0.19) at −0.70 eV.", "The remaining notes are on the crystal's structure and ground state.", "The magnetic order is undecided, since the lowest states are too close to rank with confidence."]}, "run_times": {"this_property": ["Our DFT code, r²SCAN single point with density of states (4 atoms, 10×10×10 k-mesh, 6,156-point k-mesh for the density of states, spin-polarised): 44 s on 16 vCPUs (AMD EPYC)."]}}